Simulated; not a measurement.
{"formula": "Y4RhSe2", "space_group": "Cmcm", "property": "plasma frequency and Fermi velocity", "method": {"name": "r²SCAN+rVV10", "program": "The DFT code and BoltzTraP2 26.3.1", "known_error": "In our tests on 28 metals, its plasma frequencies missed the measured ones by 13% in the median and were mostly too high, most of all in the magnets Fe and FeSn, at 1.7 and 2.6 times the measured."}, "notes": ["BoltzTraP2 interpolated the bands from 795 irreducible k-points. The sums over the Fermi surface are at 300 K, without spin–orbit coupling. The plasma frequency is Drude's, unscreened. All electrons are taken to have one mean free path λ, which isn't calculated. Correlations that make electrons heavier are left out.", "These are the figures of the magnetic order that is given, and can change much with that order."], "caution": "The crystal's structure or ground state is in some doubt; see the notes after the results.", "values": {"plasma_frequency_eV": 2.27, "rms_fermi_velocity_1e5_m_per_s": 3.1, "resistivity_times_mean_free_path_1e-16_ohm_m2": 31.1, "lowest_plasma_frequency_eV": 1.59, "highest_plasma_frequency_eV": 3.22, "resistivity_times_mean_free_path_along_best_axis_1e-16_ohm_m2": 17.0, "resistivity_times_mean_free_path_along_worst_axis_1e-16_ohm_m2": 53.8, "spin_polarisation_of_current_percent": 21}, "structure": {"cell": {"a": 3.833, "b": 13.117, "c": 14.036}, "sites": [["Y", "4a", 0, 0, 0], ["Y", "4c", 0, 0.4522, 0.25], ["Y", "8f", 0, 0.2922, 0.63], ["Rh", "4c", 0, 0.1043, 0.25], ["Se", "8f", 0, 0.3584, 0.0642]], "relaxed_in": "r²SCAN+rVV10", "starting_structure": "a calculated one from the Alexandria database"}, "ground_state": {"method": "r²SCAN+rVV10", "program": "dft", "energy_above_hull_meV_per_atom": 52, "magnetic_order": "ferromagnetic", "kind_of_order_is_decided_in_this_method": false}, "notes_on_the_results": {"notes": ["The plasma frequency is 3.22 eV along a, 1.63 along b and 1.59 along c, with a root mean square of 2.27.", "The resistivity times λ is 17.0 × 10⁻¹⁶ Ω m² along a, 53.0 along b and 53.8 along c, with a harmonic mean of 31.1.", "The mean plasma frequency is 1.77 eV for the majority spin and 1.43 eV for the minority spin, which add in squares. In these sums the two spins have 0.31 and 0.21 states per eV and atom, with root-mean-square velocities of 3.13 and 3.06 × 10⁵ m/s. With one relaxation time, the current's spin polarisation is 21%, in favour of the majority spin.", "The remaining notes are on the crystal's structure and ground state.", "The magnetic order is undecided, since the lowest states are too close to rank with confidence. DFT often gives a metal weak moments that the real one lacks, so this one's may not be real."]}, "run_times": {"this_property": ["r²SCAN+rVV10 single point with band energies, 8 runs (14 atoms, 324 k-points, spin-polarised): from 75 s (bands at 54 k-points) to 1.9 min (bands at 320 k-points) on 16 vCPUs (AMD EPYC), summing to 13 min.", "BoltzTraP2, band interpolation and Boltzmann transport, 4 runs (14 atoms): from 3 s (15 bands, 54 irreducible k-points) to 8 s (17 bands, 795 irreducible k-points) on 4 vCPUs (AMD EPYC), summing to 19 s.", "Together these used 3.6 vCPU-hours."]}}